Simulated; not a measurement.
{"formula": "CuMnO2", "space_group": "C2/m", "property": "each d shell's own U and V, and the gap and moments with them", "method": {"name": "linear response for U and V in r²SCAN, starting from the crystal as relaxed in r²SCAN+U (U = 1.7 eV on Mn)", "program": "dft", "settings": {"element": "Mn"}, "run_in": "r²SCAN+U+V", "as_run": ["The DFT code calculated U and V by linear response in r²SCAN, from small finite shifts of the levels, in the ground state's magnetic order and with no atom moved, and repeated that until they were self-consistent."], "by_quantity": ["band gap, spin moment of Mn: r²SCAN with its own U and V"], "in_general": "U, the repulsion within a d shell, and V, that with the ligands' p shells, come from their occupations' response to shifted levels, self-consistently in r²SCAN, on the ground state's structure and magnetic order. A U belongs to its functional and orbitals, here the 2+ ions'. Gaps missed measured ones by 0.4 eV on average in chlorides, bromides and chalcogenides, and 1 in oxides. MnF₂'s is over 3 eV too narrow. The DFT code calculates the states, their responses and each U and V. Our own scripts take means, gaps and orbitals' shares from its outputs, and the middle of any V that it gives only as a range.", "caveats": ["U and V are calculated, but the orbitals on which they act were chosen here partly for giving gaps nearer to some measured ones, perhaps including this crystal's."]}, "notes": ["The DFT code calculated U and V by linear response in r²SCAN, from small finite shifts of the levels, in the ground state's magnetic order and with no atom moved, and repeated that until they were self-consistent.", "The d shell is full on Cu, which gets no U, since a full shell barely responds."], "values": {"mean_U_by_linear_response_in_r²SCAN_in_eV": 7.09, "mean_V_to_the_ligands_by_linear_response_in_r²SCAN_in_eV": 1.19, "band_gap_by_r²SCAN+U+V_in_eV": 0.79, "band_gap_by_r²SCAN+U_with_its_own_U_and_no_V_in_eV": 0.33, "largest_moment_of_an_atom_by_r²SCAN+U+V_in_μB": 3.55}, "structure": {"cell": {"a": 5.617, "b": 2.895, "c": 5.87, "beta": 103.99}, "sites": [["Cu", "2a", 0, 0, 0], ["Mn", "2d", 0, 0.5, 0.5], ["O", "4i", 0.0937, 0, 0.3197]], "relaxed_in": "r²SCAN+U (U = 1.7 eV on Mn)", "starting_structure": "a calculated one from the Materials Project"}, "notes_on_the_results": {"notes": ["U: Mn 7.09 eV. V: Mn–O 1.19 eV at 1.94 Å. The Mn–O bonds of 2.27 Å take the V of those of 1.95 Å, here and in the mean, since they join the same two atoms of the cell.", "Raising the d levels of one Mn atom drives electrons out of its shell at 0.145 per eV with the potential held, and at 0.0750 once the other electrons have responded. U is roughly the difference of those two rates' reciprocals.", "Occupations of the natural d orbitals, out of 1: Mn, 4.94 electrons, majority 1.00 × 4, 0.53 and minority 0.20, 0.10, 0.04 × 3.", "Band gap: U and V give 0.79 eV, the same U alone gives 0.33 eV, and plain r²SCAN gives 0.82 eV.", "Moments within atomic spheres, with U and V, with the same U alone and with neither, in turn: Mn 3.55, 3.66 and 3.29 μB.", "Within 0.3 eV of the k-mesh's band edges, the valence band is 74% Cu d, 13% O p and 3% Mn d, and the conduction band 43% Mn d, 33% O p and 10% Cu d. Here d is counted on the 2+ ions' orbitals."]}, "run_times": {"this_calculation": ["r²SCAN+U+V self-consistent Hubbard parameters by finite-difference linear response in the cell and a supercell, with ground states and bands (64 atoms, 4 k-points, spin-polarised): 13 min on 60 vCPUs (AMD EPYC)."]}}